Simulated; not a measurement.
{"material": "amorphous As₃₆Ge₂₆Se₃₈", "family": "selector and phase-change alloys", "design": {"base": "As", "second": "Ge", "second_percent": 26, "third": "Se", "third_percent": 38, "fourth": null, "fourth_percent": 0}, "nominal_atomic_percent": {"As": 36.0, "Ge": 26.0, "Se": 38.0}, "method": "One cell of this glass, which learned potentials quenched from the melt and DFT then relaxed. One cell's values scatter about the glass's. The melts were cooled under a load, which was chosen to bring six trial glasses near their measured densities. So fast a quench leaves more disorder than a real glass has, and the composition may really crystallise or unmix. VASP then calculated the cells in r²SCAN+rVV10 at one k-point, without spin. A cell counts as relaxed if no force is over 0.15 eV/Å. A learned potential proposes how the ions follow a strain or a field, and directions in which it slides are pinned. That can leave one cell's modulus a fifth too high. The moduli are Voigt's averages, an upper bound. Neighbours are counted within 0.4 Å of the sum of their covalent radii but not across four-membered rings, and their means are over the atoms. The mean bond length averages each kind of bond's median. The formation energy is from the elements' crystals and molecules, whose runs had their own cutoff and k-meshes, with no correction. The electrons' responses are plain r²SCAN's. The spectrum is of independent electrons on a finer mesh, with the empty bands raised by HSE06's shift. Tauc's line is fitted where α is 100,000 to 400,000 per cm. The index is at 1550 nm, from that spectrum alone. The index leaves out the defects' absorption, below the Tauc gap or under 0.25 eV in r²SCAN. A nearly gapless cell's index can be a fifth from the others'.", "check_against_measurements": {"summary": "Against measurements on chalcogenide films and glasses, this method's mean error, and its root-mean-square error in a change, were: density 3% low and 4% (32 cases, and 1 with no value); Young's modulus 14% low and 20% (32 cases); index 7% high and 11% (18 cases); dielectric constant κ 4% high and 24% (8 cases, and 2 with no value); Tauc gap 22% low and 29% (27 cases). Over amorphous materials of all sorts, they were 1% high and 2% for 50 bond lengths, and 1% high and 13% for 53 coordination numbers. Between like materials the Tauc gap did no better than predicting no change. There were too few cases to judge dielectric constant κ. No formation energy or thermal conductivity was compared.", "properties": {"density": {"bar": "met", "least_change_taken_as_resolved": "10%"}, "Young's modulus": {"bar": "missed, with an error in a change of 20%, against a bar of 13% and 44% for predicting no change", "least_change_taken_as_resolved": "22%"}, "refractive index": {"bar": "missed, with an error in a change of 11%, against a bar of 3.5% and 22% for predicting no change", "least_change_taken_as_resolved": "13%"}, "mean bond length": {"bar": "missed, with an error in a change of 2.7% among films, against a bar of 2% and 22% for predicting no change", "least_change_taken_as_resolved": "4%"}, "mean coordination number": {"bar": "missed, with an error in a change of 13% (15% among films), against a bar of 10% and 69% for predicting no change", "least_change_taken_as_resolved": "17%"}}, "failed": {"Tauc gap, between like materials": "an error in a change of 29%, against a bar of 9% and 24% for predicting no change"}}, "atoms_in_the_cell": {"As": 36, "Ge": 26, "Se": 38}, "density_g_per_cm3": 4.576, "youngs_modulus_gpa": 27.004, "mean_coordination": 2.88, "mean_bond_length_angstrom": 2.444, "formation_energy_ev_per_atom": -0.058, "bulk_modulus_gpa": 19.85, "shear_modulus_gpa": 10.604, "failures": [], "structure_from_the_learned_potential": {"cubic_cell_side_angstrom": 14.04, "positions_angstrom": {"As": [[5.454, 3.503, 4.986], [2.754, 4.454, 10.121], [13.999, 6.617, 0.316], [1.343, 4.559, 3.153], [9.431, 12.643, 1.961], [2.941, 7.057, 5.306], [13.015, 3.725, 2.91], [6.348, 13.27, 0.094], [12.255, 8.388, 11.182], [0.359, 1.505, 12.184], [4.642, 5.734, 13.154], [12.288, 1.357, 13.536], [2.35, 7.975, 3.031], [11.475, 9.828, 5.822], [13.856, 10.846, 3.332], [11.783, 12.187, 1.079], [4.923, 9.796, 0.706], [5.281, 3.442, 7.463], [4.521, 0.824, 13.862], [3.627, 7.765, 12.168], [8.062, 9.447, 4.886], [13.841, 9.366, 5.323], [11.91, 9.986, 2.18], [0.711, 5.886, 5.118], [13.969, 7.62, 3.552], [12.772, 13.052, 3.201], [8.533, 7.02, 4.538], [7.164, 2.73, 1.764], [12.169, 5.146, 1.031], [9.083, 1.952, 0.374], [0.846, 0.225, 2.565], [5.75, 9.265, 4.058], [10.774, 7.627, 6.794], [3.382, 5.005, 7.76], [5.052, 4.51, 11.031], [6.186, 11.117, 2.407]], "Ge": [[11.003, 0.447, 11.163], [5.025, 2.084, 11.721], [6.996, 8.061, 11.324], [13.885, 2.084, 1.293], [9.394, 8.781, 8.493], [5.709, 11.245, 12.871], [6.419, 11.514, 8.281], [9.997, 6.519, 1.481], [13.144, 13.024, 8.339], [12.621, 8.656, 0.292], [13.429, 8.752, 9.097], [2.233, 10.423, 2.999], [12.264, 10.692, 7.966], [12.126, 3.212, 7.904], [13.701, 6.516, 11.886], [9.294, 1.133, 4.265], [3.208, 13.611, 12.21], [8.886, 3.533, 7.113], [9.782, 0.682, 8.667], [1.79, 11.184, 7.056], [4.898, 11.013, 5.548], [1.901, 6.691, 10.798], [1.986, 2.81, 4.774], [7.989, 0.399, 12.805], [7.557, 6.131, 2.309], [11.69, 3.689, 13.129]], "Se": [[4.53, 5.593, 4.13], [12.674, 6.796, 7.953], [1.416, 3.045, 13.793], [10.847, 4.065, 5.934], [4.155, 10.325, 7.708], [8.391, 10.413, 1.724], [1.794, 3.291, 7.118], [1.036, 13.446, 13.186], [7.592, 10.305, 11.75], [7.069, 0.801, 3.152], [2.848, 12.061, 4.679], [9.336, 3.869, 12.985], [12.871, 13.022, 10.683], [10.769, 7.213, 3.666], [9.676, 12.682, 4.324], [8.162, 1.306, 6.623], [2.952, 11.206, 0.892], [10.274, 10.851, 9.293], [1.731, 8.388, 9.077], [9.905, 3.139, 9.248], [6.28, 12.773, 6.137], [6.789, 6.77, 13.33], [8.563, 4.03, 3.19], [4.951, 7.883, 10.147], [3.93, 11.526, 11.329], [7.311, 9.127, 7.299], [12.72, 4.467, 11.148], [13.506, 9.922, 12.536], [7.063, 1.208, 10.772], [8.865, 7.167, 10.169], [3.99, 1.746, 4.22], [1.43, 13.391, 8.017], [10.359, 8.134, 13.774], [7.082, 5.068, 7.35], [9.635, 12.831, 12.261], [0.282, 1.185, 4.724], [11.801, 0.627, 7.134], [3.247, 1.117, 10.411]]}}, "structure_relaxed_by_dft": {"cubic_cell_side_angstrom": 14.015, "positions_angstrom": {"As": [[5.405, 3.405, 4.885], [2.678, 4.41, 10.059], [0.066, 6.607, 0.351], [1.295, 4.466, 3.173], [9.313, 12.413, 1.889], [2.931, 6.977, 5.265], [12.923, 3.682, 2.845], [6.271, 13.264, 0.164], [12.365, 8.572, 11.297], [0.388, 1.701, 11.983], [4.594, 5.648, 13.067], [12.335, 1.476, 13.43], [2.298, 7.946, 3.01], [11.544, 9.767, 5.845], [13.857, 11.197, 3.797], [11.634, 12.039, 0.982], [4.797, 9.714, 0.754], [5.235, 3.348, 7.388], [4.492, 0.876, 13.801], [3.654, 7.734, 12.119], [8.055, 9.402, 4.936], [13.933, 9.251, 5.382], [12.162, 10.108, 2.43], [0.71, 5.773, 5.169], [13.926, 7.533, 3.623], [12.186, 13.774, 2.603], [8.529, 6.967, 4.605], [7.164, 2.738, 1.77], [12.173, 5.231, 1.011], [9.052, 1.943, 0.369], [0.577, 0.113, 2.312], [5.73, 9.187, 4.183], [10.76, 7.621, 6.8], [3.261, 4.848, 7.635], [5.014, 4.495, 10.898], [6.133, 10.956, 2.467]], "Ge": [[10.967, 0.484, 11.137], [5.02, 2.093, 11.626], [7.04, 8.014, 11.364], [13.978, 2.182, 1.157], [9.355, 8.763, 8.486], [5.647, 11.205, 12.935], [6.355, 11.371, 8.405], [10.054, 6.678, 1.473], [13.111, 13.011, 8.362], [12.907, 8.801, 0.499], [13.44, 8.773, 9.14], [2.053, 10.406, 3.081], [12.27, 10.685, 7.978], [12.09, 3.234, 7.883], [13.693, 6.602, 11.902], [9.449, 1.026, 4.214], [3.201, 13.64, 12.134], [8.864, 3.534, 7.097], [9.72, 0.702, 8.663], [1.797, 11.217, 6.944], [4.941, 10.987, 5.621], [1.896, 6.679, 10.753], [1.902, 2.59, 4.681], [7.93, 0.385, 12.811], [7.618, 6.105, 2.318], [11.633, 3.79, 13.079]], "Se": [[4.457, 5.477, 4.025], [12.554, 6.791, 8.123], [1.479, 3.256, 13.508], [10.81, 4.095, 5.91], [4.06, 10.256, 7.725], [8.331, 10.14, 1.866], [1.878, 2.936, 7.075], [1.013, 13.587, 13.035], [7.594, 10.262, 11.892], [7.177, 0.796, 3.152], [2.992, 12.048, 4.694], [9.256, 3.856, 12.942], [12.801, 12.986, 10.698], [10.773, 7.177, 3.726], [9.656, 12.555, 4.256], [8.182, 1.295, 6.616], [2.864, 11.181, 0.963], [10.196, 10.87, 9.228], [1.736, 8.263, 8.952], [9.877, 3.184, 9.255], [6.373, 12.689, 6.299], [6.78, 6.641, 13.313], [8.714, 4.032, 3.057], [5.03, 7.892, 10.121], [3.872, 11.503, 11.379], [7.225, 9.001, 7.371], [12.521, 4.69, 11.078], [13.844, 9.947, 12.622], [7.073, 1.208, 10.753], [8.955, 7.165, 10.226], [3.97, 1.653, 4.049], [1.402, 13.383, 7.994], [10.606, 8.411, 13.911], [7.014, 5.031, 7.264], [9.617, 12.851, 12.259], [0.153, 0.987, 4.572], [11.769, 0.589, 7.141], [3.296, 1.092, 10.264]]}}, "run_times": ["melt and quench on a learned NEP in LAMMPS, and an anneal on PET-MAD-S 1.6, 6 runs (100 atoms): 1,124 to 1,145 s each on 4 vCPUs (AMD EPYC).", "r²SCAN+rVV10 relaxation in VASP, 6 runs (100 atoms): 463 to 1,043 s each on 16 vCPUs (AMD EPYC, Intel Xeon).", "r²SCAN response to a field in VASP, 4 runs (100 atoms): 1,121 to 3,859 s each on 16 vCPUs (AMD EPYC, Intel Xeon).", "r²SCAN+rVV10 force constants in VASP, 4 runs (100 atoms): 545 to 1,627 s each on 16 vCPUs (AMD EPYC, Intel Xeon).", "r²SCAN+rVV10 elastic constants in VASP, 6 runs (100 atoms): 542 to 1,271 s each on 16 vCPUs (AMD EPYC, Intel Xeon).", "HSE06 levels in VASP, 4 runs (100 atoms): 158 to 265 s each on 16 vCPUs (AMD EPYC, Intel Xeon).", "r²SCAN optical spectrum in VASP, 4 runs (100 atoms): 422 to 759 s each on 16 vCPUs (AMD EPYC)."]}